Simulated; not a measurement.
{"formula": "Cs2AgI5", "space_group": "Fmmm", "property": "relaxed structure and formation energy", "method": {"name": "r²SCAN+rVV10", "program": "our DFT code"}, "notes": ["A learned potential took the relaxation's first steps, and DFT finished it. No distortion of lower symmetry was looked for, except any that an order of spins or orbitals brings, so the crystal may be unstable against one.", "The values with spin–orbit coupling rest on a further run, with no atom moved. All the others leave it out. In our tests on six compounds, our DFT code and VASP differed by 0.01 eV per atom on average in the coupling's effect on the formation energy.", "The hull is built from a list of measured and predicted phases of these elements, in the same method. Most of those were relaxed by a learned potential and then loosely by DFT, which in a few left the potential's cell as it was.", "In our tests the cohesive energies of 22 transition metals missed by 0.4 eV per atom on average, and a compound carries its elements' errors in proportion.", "A label such as I1 counts that element's sites, in the structure's order.", "The formation energy is relative to bcc Cs, fcc Ag and solid I₂.", "The gap of a halide in r²SCAN+rVV10 is typically 25 to 35% too narrow, by our tests."], "structure": {"cell": {"a": 9.027, "b": 12.275, "c": 13.199}, "sites": [["Cs", "8f", 0.25, 0.25, 0.25], ["Ag", "4a", 0, 0, 0], ["I", "4b", 0, 0, 0.5], ["I", "8h", 0, 0.2576, 0], ["I", "8i", 0, 0, 0.201]], "relaxed_in": "r²SCAN+rVV10", "before_relaxation": {"source": "a calculated one from the Alexandria database", "space_group": "Fmmm", "cell": {"a": 9.946, "b": 12.41, "c": 13.418}, "sites": [["Cs", "8f", 0.25, 0.25, 0.25], ["Ag", "4a", 0, 0, 0], ["I", "4b", 0, 0, 0.5], ["I", "8h", 0, 0.2593, 0], ["I", "8i", 0, 0, 0.1995]]}}, "values": {"formation_energy_eV_per_atom": -0.961, "energy_above_hull_meV_per_atom": 38, "cohesive_energy_eV_per_atom": 2.46, "band_gap_eV": 1.3, "gap_is_direct": false, "least_direct_gap_eV": 1.34, "density_g_per_cm3": 4.58, "volume_Å3_per_atom": 45.7, "magnetic_order": "none", "formation_energy_with_spin_orbit_eV_per_atom": -0.95, "band_gap_with_spin_orbit_eV": 1.27, "least_direct_gap_with_spin_orbit_eV": 1.3, "dimensions_of_bonding": 3, "is_polar": false, "nearest_neighbours_Å": {"Ag–I": 2.65, "I–I": 2.98, "Cs–I": 3.86}, "neighbours": {"Cs": "8 I (4 at 3.86 and 4 at 4.00 Å) [distorted CsI₈ cube]", "Ag": "4 I (2 at 2.65 and 2 at 3.16 Å, the nearest two 180° apart) [AgI₄ square, uneven bonds]", "I1": "2 I at 2.98 Å (180° apart)", "I2": "1 I at 2.98 Å, 1 Ag at 3.16 Å (I–I–Ag 180°) and 4 Cs at 4.00 Å", "I3": "1 Ag at 2.65 Å and 4 Cs at 3.86 Å"}, "lowest_mixture_of_other_formulas": [{"formula": "CsI3", "space_group": "Pnma", "share_of_atoms": 0.5, "formation_energy_eV_per_atom": -0.954, "structure_is_from": "the Materials Project"}, {"formula": "CsAg2I3", "space_group": "Pnma", "share_of_atoms": 0.25, "formation_energy_eV_per_atom": -0.788, "structure_is_from": "the Materials Project"}, {"formula": "Cs2AgI3", "space_group": "Pnma", "share_of_atoms": 0.25, "formation_energy_eV_per_atom": -1.296, "structure_is_from": "the Materials Project"}], "energy_above_that_mixture_meV_per_atom": 38}, "notes_on_the_results": {"notes": ["No other structure of this formula was found to lie lower.", "No moments survive from a start with parallel spins.", "The band gap is indirect, from a point near k = (0.49, 0, 0.52) to the zone-boundary point k = (1, 0, 0). The least direct gap lies at a point near k = (0.58, 0, 0.5). Here k is in the reciprocal axes of the conventional cell."], "on_the_method": {"known_error": "On compounds with a large volume per atom in our tests, it missed measured formation enthalpies by 0.06 eV per atom and volumes by 1.7% on average. Its competing phases and elements may have used any of our builds. Put on one zero, their energies agreed within 0.13 meV per atom in nine of ten, but about one magnetic run in fifty ended in another state."}}, "run_times": {"relaxation_and_ground_state": ["The learned potential PET-MAD, first guess at the structure, which DFT may not use (8 atoms): 16 s on 4 vCPUs (Intel Xeon).", "Our DFT code, r²SCAN+rVV10 single point, 2 runs (8 atoms, 3×3×3 k-mesh): 8 s and 14 s (spin-polarised) on 4 vCPUs (Intel Xeon).", "Our DFT code, r²SCAN+rVV10 relaxation (8 atoms, 3×3×3 k-mesh, 7 steps): 27 s on 4 vCPUs (Intel Xeon).", "Our DFT code, r²SCAN+rVV10 relaxation (8 atoms, 105 k-points, 2 steps): 9 s on 16 vCPUs (Intel Xeon).", "Our DFT code, r²SCAN+rVV10 single point with band energies (8 atoms, 3×3×3 k-mesh, bands at 52 k-points): 6 s on 16 vCPUs (AMD EPYC).", "Our DFT code, r²SCAN+rVV10 single point with band energies (8 atoms, 3×3×3 k-mesh, bands at 15 k-points): 9 s on 4 vCPUs (Intel Xeon).", "Our DFT code, r²SCAN+rVV10+SOC single point with band energies (8 atoms, 3×3×3 k-mesh, bands at 10 k-points): 7 s on 16 vCPUs (AMD EPYC).", "Together these used 11 vCPU-minutes."]}}